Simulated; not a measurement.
{"formula": "ZnNiGeO4", "space_group": "P4_122", "property": "lattice thermal conductivity", "of": {"temperature_K": 600}, "method": {"name": "the phonons' Boltzmann equation with three-phonon, four-phonon and isotope scattering but none by spins, and wave-like tunnelling between branches, on forces from r²SCAN+U", "program": "The DFT code, phono3py 4.13 and FourPhonon 1.3, with our own scripts for the force constants", "known_error": "In our test of r²SCAN near 300 K on 44 crystals that are bonded in three dimensions, it lay typically 13% above single crystals' measured values and 50% above polycrystals', and one in ten was off by a factor of 2. None of those was a metal or a magnet, or held hydrogen."}, "notes": ["The crystal is taken as perfectly ordered, and any mixing of its elements on one kind of site, as in a solid solution, would usually lower the conductivity, and greatly if their masses differ widely.", "The conductivity is a mean over directions, for the perfect lattice as it is at 0 K, whether or not that survives to this temperature.", "The force constants were fitted to the forces in 26 randomly displaced supercells, with Born charges found by perturbation theory with PBEsol+U, on the crystal as relaxed in that, with a U of 6.2 eV on Ni.", "The forces are those of the antiferromagnetic state that was calculated, at 0 K. Heat that the spins carry is left out, and so is their scattering of phonons. That scattering would lower the lattice's part, above all where the spins are disordered. In our test at 300 K, MnF₂, MnO and MnTe, and NiO and Fe₂O₃ with a U, came out at 0.7 to 1.4 times their measured conductivities, but Cr₂O₃ at 3.4 times.", "The strongest bonds set the cubic forces' share, which says little of a loosely held atom.", "The carriers' medians are weighted by the heat that each mode carries, and that of the free path needn't be the product of the other two. These medians follow whichever modes still carry the heat, so more scattering can raise them.", "Branches are counted from the lowest at each wavevector.", "The phonons' mesh has 245 wavevectors, and a listed mode's share of the heat is that of all its equivalent wavevectors together. The modes nearest Γ also stand for the longer waves that the mesh misses, so their shares, and those of the lowest frequencies, depend on the mesh.", "Tunnelling between branches is in the conductivity, and is left out of the shares of the heat and of the medians.", "An element's sites are numbered in the order in which the structure lists them.", "The heat capacity and the diffusivity too are the vibrations' alone.", "Wavevectors q are in the reciprocal axes of the conventional cell.", "The remaining notes are on the crystal's structure and ground state.", "In our tests on oxides of divalent Mn or Ni, the gap in r²SCAN with a U was mostly too narrow, by up to 1.8 eV.", "r²SCAN+U can choose the wrong magnetic order, or give one to a crystal that really has none."], "structure": {"cell": {"a": 5.892, "c": 8.237}, "sites": [["Zn", "4c", 0.2478, 0.2478, 0.375], ["Ni", "4a", 0, 0.2507, 0], ["Ge", "4b", 0.5, 0.2463, 0], ["O", "8d", 0.033, 0.2677, 0.7501], ["O", "8d", 0.2684, 0.481, 0.9817]], "relaxed_in": "r²SCAN+U (U = 2.4 eV on Ni)", "starting_structure": "a calculated one from the Open Quantum Materials Database"}, "values": {"conductivity_W_per_m_K": 9.4, "conductivity_by_axis_W_per_m_K": {"a": 9.2, "b": 9.2, "c": 9.9}, "isotopically_pure_conductivity_W_per_m_K": 9.5, "conductivity_in_100_nm_grains_W_per_m_K": 5.5, "conductivity_by_axis_within_one_100_nm_grain_W_per_m_K": {"a": 5.4, "b": 5.4, "c": 5.8}, "frequency_below_which_heat_is_carried_in_100_nm_grains_cm-1": {"50%": 84, "90%": 203}, "percent_of_heat_by_the_lowest_three_branches_in_100_nm_grains": 72, "lattice_thermal_diffusivity_mm2_per_s": 2.5, "isochoric_heat_capacity_MJ_per_m3_K": 3.73, "heat_carriers": {"median_free_path_nm": 70, "median_speed_km_per_s": 3.7, "median_lifetime_ps": 15, "percent_of_heat_capacity_that_carries_half_the_heat": 0.37}, "frequency_below_which_heat_is_carried_cm-1": {"50%": 68, "90%": 130}, "percent_of_heat_by_frequency_cm-1": {"0 to 50": 29, "50 to 75": 28, "75 to 100": 22, "100 to 125": 9, "125 to 150": 3, "150 to 175": 1, "175 to 200": 1, "200 to 225": 2, "over 225": 4}, "percent_of_heat_by_branch": {"1": 25, "2": 32, "3": 26, "4": 4, "5": 3, "6": 0, "7 to 84": 9}, "modes_that_carry_the_most_heat": [{"branch": 3, "at": "q = (1/7, 0, 0)", "equivalent_wavevectors": 4, "frequency_cm-1": 59, "speed_km_per_s": 7.1, "lifetime_ps": 28, "percent_of_heat": 7.0}, {"branch": 2, "at": "q = (1/7, 0, 0)", "equivalent_wavevectors": 4, "frequency_cm-1": 34, "speed_km_per_s": 4.1, "lifetime_ps": 74, "percent_of_heat": 6.4}, {"branch": 3, "at": "q = (1/7, 0, 1/5)", "equivalent_wavevectors": 8, "frequency_cm-1": 83, "speed_km_per_s": 6.9, "lifetime_ps": 15, "percent_of_heat": 6.2}, {"branch": 2, "at": "q = (1/7, 0, 1/5)", "equivalent_wavevectors": 8, "frequency_cm-1": 41, "speed_km_per_s": 3.6, "lifetime_ps": 34, "percent_of_heat": 3.8}, {"branch": 2, "at": "q = (0, 0, 1/5)", "equivalent_wavevectors": 2, "frequency_cm-1": 34, "speed_km_per_s": 4.1, "lifetime_ps": 85, "percent_of_heat": 3.5}, {"branch": 3, "at": "q = (1/7, 1/7, 1/5)", "equivalent_wavevectors": 8, "frequency_cm-1": 97, "speed_km_per_s": 6.4, "lifetime_ps": 10, "percent_of_heat": 3.2}, {"branch": 1, "at": "q = (0, 0, 1/5)", "equivalent_wavevectors": 2, "frequency_cm-1": 34, "speed_km_per_s": 4.1, "lifetime_ps": 74, "percent_of_heat": 3.1}, {"branch": 3, "at": "q = (0, 0, 1/5)", "equivalent_wavevectors": 2, "frequency_cm-1": 52, "speed_km_per_s": 6.4, "lifetime_ps": 28, "percent_of_heat": 2.9}], "heat_capacity_weighted_anharmonic_linewidth_percent_of_frequency": 2.6, "cubic_forces_at_classical_thermal_displacements_percent_of_harmonic": 20, "four_phonon_percent_of_heat_carrying_phonons_scattering": 6, "tunnelling_percent_of_conductivity": 8}, "ground_state": {"method": "r²SCAN+U", "program": "dft", "energy_above_hull_meV_per_atom": 0, "magnetic_order": "antiferromagnetic"}, "notes_on_the_results": {"notes": ["The conductivity would be 6% higher without four-phonon scattering, and unchanged in the relaxation-time approximation.", "Our own correction for the longest sound waves, which phono3py's mesh samples poorly, gives 18% of the conductivity.", "The grains' walls are taken to scatter every phonon. The conductivity in grains includes 0.77 W/(m K) of tunnelling, which was calculated again with the walls' scattering added to the modes' widths. The values by axis within one grain include tunnelling.", "Tunnelling isn't calculated again for the mean values without four-phonon scattering and with one isotope of each element, but is held at 0.77 W/(m K).", "By the fitted force constants, the lowest optical mode at Γ is 126 cm⁻¹, moving the atoms mostly perpendicular to c, with 56% of its kinetic energy on Zn, 23% on Ge and 11% on O; and the lowest mode of the waves that double the cell, at Z, is 79 cm⁻¹, moving the atoms mostly perpendicular to c, with 30% of its kinetic energy on Zn, 29% on Ge, 21% on O (11% on O1 and 10% on O2) and 20% on Ni. A mode can be low because its atoms are heavy, so these shares needn't show which atom is held most loosely.", "A separate calculation of its harmonic spectrum, by frozen waves, found no imaginary mode at its own wavevectors."]}, "run_times": {"this_property": ["Drawing of randomly displaced supercells: 4 s on 4 vCPUs (Intel Xeon).", "r²SCAN+U single point, 14 runs (spin-polarised): from 80 s (168 atoms, 2 k-points) to 8.2 min (224 atoms, 2 k-points) on 4 vCPUs, summing to 47 min.", "r²SCAN+U single point, 3 runs (280 atoms, spin-polarised): from 5 s (1 k-point) to 8 s (4 k-points) on one H100 GPU, summing to 19 s.", "r²SCAN+U single point, 13 runs (spin-polarised): from 33 s (168 atoms, 2 k-points) to 3.9 min (280 atoms, 2 k-points) on 16 vCPUs, summing to 21 min.", "PBEsol+U single point, 2 runs (56 atoms, spin-polarised): 29 s (3×3×3 k-mesh) and 95 s (5×5×5 k-mesh) on 4 vCPUs (AMD EPYC 9R45).", "PBEsol+U relaxation (56 atoms, 3×3×3 k-mesh, spin-polarised, 5 steps): 63 s on 4 vCPUs (AMD EPYC 9R45).", "PBEsol+U single point with band energies, 2 runs (56 atoms, 5×5×5 k-mesh, spin-polarised): 80 s (bands at 27 k-points) and 1.7 min (bands at 52 k-points) on 16 vCPUs (AMD EPYC).", "PBEsol+U single point with band energies, 2 runs (56 atoms, 5×5×5 k-mesh, spin-polarised): 2.8 min (bands at 28 k-points) and 3.0 min (bands at 27 k-points) on 4 vCPUs (Intel Xeon 6975P-C).", "PBEsol+U DFPT permittivity and Born charges with their ground state (56 atoms, 36 k-points, 4×4×4 k-mesh for the field's response in a reduced basis, spin-polarised): 14 min on 32 vCPUs (AMD EPYC).", "phono3py and FourPhonon, phonon Boltzmann transport with three-phonon scattering and randomly sampled four-phonon processes, after a fit of force constants to given forces (28 atoms, 245 three-phonon q-points): 4.3 min on 16 vCPUs (AMD EPYC).", "Together these used 19 vCPU-hours and 19 s of an H100."]}}